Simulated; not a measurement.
{"subject": "γ-InSe with Cd on 3.12% of the In sites (5.3×10²⁰ cm⁻³)", "series": ["Dopants on 3.12% of the In sites of γ-InSe (5.3×10²⁰ cm⁻³)", "Cd on In in γ-InSe"], "host": {"name": "γ-InSe", "space_group": "R3m", "conventional_vectors_ang": {"a": [4.019, 0.0, 0.0], "b": [-2.01, 3.481, 0.0], "c": [0.0, 0.0, 25.252]}, "about": "Its lattice was relaxed beforehand in our DFT code, with r²SCAN+rVV10. It's the bulk layered crystal, and not a monolayer. Where the cell has several layers, only one holds a dopant.", "conduction_edge_at": "Z", "valence_edge_at": "Z"}, "cell": {"about": "One neutral dopant in a periodic cell with the undoped lattice, so the dopants form an ordered array, all of them substitutional, with no pairs, clusters or compensating defects. It doesn't show whether so much can be dissolved, or how much of it would be active in a real sample. In particular, one neutral dopant can't form a negative DX centre by taking another's electron.", "formula": "In31Se32Cd", "nearest_dopants_apart_ang": 12.5, "vectors_ang": [[-8.038, 4.641, 8.417], [-8.038, -4.641, -8.417], [0.0, -9.282, 8.417]]}, "structure": {"method": "r²SCAN+rVV10 in VASP 6.6.1 (our patched build), on a k-mesh of 3×3×3, through Γ, with our own optimiser. PBEsol first relaxed 12 starts with no symmetry in a cell of 64 atoms: the dopant on each of the 2 distinct sites, and on the best one or two, with its neighbours moved out or in, with a bond broken in either of two ways, and shaken. r²SCAN+rVV10 then relaxed the lowest few there, each with the symmetry that it nearly had, and the best once more with no symmetry and a bond stretched. A form with less symmetry is taken only if it's lower by about 0.03 eV. In r²SCAN+rVV10, a dopant whose valence differs from the replaced atom's began with a moment, and unless one is given lost it, or was lower without it. A hybrid's own relaxation, which wasn't run, might trap a carrier that this leaves free.", "site": "In 3a, beside 3 Se and 1 In (in its layer's lower half, along z)", "point_group": "3m", "keeps_the_site's_symmetry": true, "dopant's_move_ang": 0.09, "bonds_ang": ["Se 2.663", "Se 2.663", "Se 2.663", "In 2.753"], "the_replaced_atom's_bonds_ang": ["Se 2.645", "Se 2.645", "Se 2.645", "In 2.787"], "atoms_near_the_dopant_ang": ["Cd 0.000 0.000 0.000", "Se 2.050 -1.184 -1.220", "Se 0.000 2.367 -1.220", "Se -2.050 -1.184 -1.220", "In 0.000 0.000 2.753", "In -2.021 -3.451 0.068", "In 1.978 3.475 0.068", "In -1.978 3.475 0.068", "In -3.999 -0.024 0.068", "In 2.020 -3.451 0.068", "In 3.999 -0.024 0.068"], "other_forms": [{"energy_over_it_eV": 0.0, "site": "In 3a, beside 3 Se and 1 In (in its layer's upper half, along z)", "point_group": "3m", "keeps_the_site's_symmetry": true, "dopant's_move_ang": 0.08, "bonds_ang": ["Se 2.665", "Se 2.665", "Se 2.665", "In 2.752"]}], "notes": ["Another site or form lies close, and the other methods might prefer it."]}, "lattice_strain": {"method": "r²SCAN+rVV10 in VASP 6.6.1 (our patched build): the doped cell's stress, less the undoped cell's and corrected for the plane waves' cutoff and the forces left on its atoms, over the host's stiffness. This is the strain that would free the cell, to first order, averaged over the dopant's orientations. It includes the free carriers' own effect. The bands below are at the undoped lattice, and the gap's further change is the undoped host's under this strain, in r²SCAN+rVV10.", "known_error": "Against measured lattices, for 17 dopants in Si, Ge, diamond, GaAs, GaSb and two oxides, the median error in the strain over the dopants' density was 0.25 Å³, or 9%, with every sign right, which passed our check. In those oxides, Nb's in SrTiO₃ was 1% too large, and Sn's in In₂O₃ 37% too small. It has no layered host.", "mean_linear_strain_percent": -0.192, "by_axis_percent": {"across c": 0.315, "along c": -1.205}, "linear_strain_over_the_dopants'_density_ang3": -3.61, "gap's_further_change_eV": -0.114}, "bands": {"method": "Each method is a self-consistent run in VASP 6.6.1 (our patched build) on the structure above, with a Gaussian smearing of 0.08 eV and no spin–orbit coupling. Our own script unfolds its orbitals by projecting them on the host's Bloch states. A doped cell's band edge is where most of the weight of the host's edge state has gone, so the dopant's own states may lie in the gap beyond it. Where the dopant splits degenerate states, an edge or valley is the mean of those that fold onto one k-point of the cell. Changes are from the same cell with no dopant, and an edge's own shift is against the mean potential at the cores of the host's atoms beyond the dopant's neighbours. A share on an atom is that of the weight within all the atoms' spheres. Carriers count as free where over half of their orbital (or 35%, if that gives a whole number of them) lies on the host's few states nearest the edge, or nearly all on its nearest dozen, and the edge itself holds some. Two filled orbitals that share one such state evenly count as one. The plane waves reach 330 eV, with the PAW files Cd_GW, In_d_GW and Se_GW. The undoped host's Fermi surface for that many carriers comes from fine k-meshes of its primitive cell, in the same method, at 0 K, and gives the rigid bands' values. The unfolded band's shift and slope at 4 pairs of k-points then give the values with the dopant, and those with the same carriers in a uniform background in its place. Those points lie away from the array's Bragg planes, on HSE06's surface for the nearest of 0.5, 1, 2 or 3 carriers in the cell. An ordered array also slows an orbital just by mixing in the host's states that it folds nearby, as a random alloy wouldn't. So the slope is divided by that which the same mixture of up to 14 of the nearest would have in the rigid bands. The Fermi level and the edges keep the array's repulsion between those states, except among nearly level ones, whose mean is taken. The optical mass is ne²/ε₀ωp², with ωp unscreened, so a measured plasma edge lies lower by about √ε∞. It has no enhancement by phonons. None of these functionals has the carriers' dynamical screening, which narrows a real doped crystal's gap, and only the hybrid has part of their exchange. The absorption edge is the lowest vertical transition that the carriers don't block, whether or not it's allowed, with no excitons or band tails. The band that holds no carriers is taken to shift as its edge does. The array folds host states near the valence edge onto each other, and the dopant's self-consistent potential mixes them. The scattering potential is the root-mean-square matrix element between those that first become nearly level, about 0.36 eV from the edge and 0.52 Å⁻¹ apart, times the cell's volume. Where a second band is nearly level at the same wavevector, the mean includes the element with it too, which may be zero by symmetry. In the Born approximation the rate of scattering between them goes as its square. It isn't a mobility, and says nothing of scattering between other states. It's left out where the dopant mixes them strongly with further levels.", "known_error": "The masses missed our check against measured plasma energies: for 10 pairs of host and dopant, HSE06's median error was 32%, and the meta-GGAs' 19 to 34%. In HSE06, Mo in In₂O₃ got no mass, and counts as a miss. P in Ge was within 1%, Sn in In₂O₃ about 10% too light, C in GaAs 45% too heavy, and Nb in SrTiO₃ 65% too light. Two labs' masses for Al in ZnO themselves differ by a factor of 1.8. The rise of the absorption edge, or of the Fermi level over the valence edge, missed our check: for 10 donors in oxides and GaN, HSE06's was always above the measured one, by a median of 0.24 eV, or 82%, and the meta-GGAs' by 0.23 to 0.29 eV. It had the right order in 39 of the 41 pairs of one lab's samples that differ by over 0.05 eV. The gap's narrowing by carriers missed our check: for Si in β-Ga₂O₃ and Zn in GaAs, HSE06 gave only about 12% of that inferred from measurements, and the meta-GGAs about 5%. In our tests on F in ZnO and Al in Si, a cutoff of 620 eV with finer grids moved the meta-GGAs' change of gap, Fermi level and mass by at most 1%. For Al in 54 atoms of Si, a finer k-mesh moved HSE06's by 3%, 1% and under 1%. The array's shape matters. For 147 dopants in two shapes of cell, scaled to one concentration, r²SCAN's change of gap differed by a median of 0.012 eV (28% of it), and for one in ten by over 0.04 eV, or more than its own size. Between two shapes of cell, for 120 donors and acceptors in r²SCAN, the dopant's effect on the Fermi level differed by a median of 0.006 eV (2% of its depth), and for one in ten by over 0.04 eV (9%). Its effect on the mass differed by under 4% of the mass for nine in ten. ", "HSE06, a screened hybrid": {"k_mesh": "2×2×2, shifted off Γ", "spin": "It was run without spin.", "outcome": "Each dopant gives 1 free hole to the host's valence band, or 5.3×10²⁰ cm⁻³.", "undoped_gap_eV": 1.118, "gap_change_eV": -0.07, "conduction_edge": {"shift_eV": 0.058, "weight_kept_percent": 99, "on_the_dopant_percent": 0.7}, "valence_edge": {"shift_eV": 0.128, "weight_kept_percent": 95, "on_the_dopant_percent": 2.1}, "free_holes": {"with_the_dopant": {"fermi_level_below_the_valence_edge_eV": 0.309, "fermi_level_below_the_conduction_edge_eV": 1.357, "absorption_edge's_rise_eV": 0.525, "optical_mass_in_electron_masses": 0.523, "unscreened_plasma_energy_eV": 1.18}, "undoped_in_a_uniform_background": {"gap_change_eV": -0.032, "fermi_level_below_the_valence_edge_eV": 0.333, "absorption_edge's_rise_eV": 0.586, "optical_mass_in_electron_masses": 0.515, "unscreened_plasma_energy_eV": 1.19}, "undoped_with_rigid_bands": {"fermi_level_below_the_valence_edge_eV": 0.32, "absorption_edge's_rise_eV": 0.606, "optical_mass_in_electron_masses": 0.528, "optical_mass_by_axis": {"across c": 1.33, "along c": 0.239}, "unscreened_plasma_energy_eV": 1.18, "states_at_the_fermi_level_per_eV_cm3": 2.8e+21}}, "band_at_the_fermi_surface": {"slope_over_the_undoped_band's": 1.01, "at_each_pair_of_k_points": [1.0, 1.0, 1.0, 1.02], "with_only_the_seven_nearest_put_down_to_the_array": 0.99, "with_the_array's_own_slowing": 0.85, "weight_kept_percent": 84, "on_the_dopant_percent": 3.9, "mostly_in_its_shell": "p", "on_the_replaced_atom_when_undoped_percent": 0.9}, "scattering_potential_for_holes_eV_ang3": 140.0}, "r²SCAN, a meta-GGA": {"k_mesh": "4×4×4, shifted off Γ", "spin": "It was run without spin.", "outcome": "Each dopant gives 1 free hole to the host's valence band, or 5.3×10²⁰ cm⁻³.", "undoped_gap_eV": 0.809, "gap_change_eV": -0.018, "conduction_edge": {"shift_eV": 0.054, "weight_kept_percent": 99, "on_the_dopant_percent": 0.7}, "valence_edge": {"shift_eV": 0.072, "weight_kept_percent": 96, "on_the_dopant_percent": 2.0}, "free_holes": {"with_the_dopant": {"fermi_level_below_the_valence_edge_eV": 0.291, "fermi_level_below_the_conduction_edge_eV": 1.082, "absorption_edge's_rise_eV": 0.553, "optical_mass_in_electron_masses": 0.557, "unscreened_plasma_energy_eV": 1.15}, "undoped_in_a_uniform_background": {"gap_change_eV": 0.017, "fermi_level_below_the_valence_edge_eV": 0.311, "absorption_edge's_rise_eV": 0.609, "optical_mass_in_electron_masses": 0.549, "unscreened_plasma_energy_eV": 1.15}, "undoped_with_rigid_bands": {"fermi_level_below_the_valence_edge_eV": 0.312, "absorption_edge's_rise_eV": 0.593, "optical_mass_in_electron_masses": 0.546, "optical_mass_by_axis": {"across c": 1.37, "along c": 0.248}, "unscreened_plasma_energy_eV": 1.16, "states_at_the_fermi_level_per_eV_cm3": 2.9e+21}, "rigid_bands'_change_with_spin_orbit_coupling": {"fermi_level's_depth_eV": 0.013, "optical_mass_percent": 1}}, "band_at_the_fermi_surface": {"slope_over_the_undoped_band's": 0.98, "at_each_pair_of_k_points": [0.97, 0.96, 0.98, 1.0], "with_only_the_seven_nearest_put_down_to_the_array": 0.97, "with_the_array's_own_slowing": 0.84, "weight_kept_percent": 85, "on_the_dopant_percent": 3.6, "mostly_in_its_shell": "p", "on_the_replaced_atom_when_undoped_percent": 0.9}, "scattering_potential_for_holes_eV_ang3": 120.0}, "TASK, a meta-GGA made for band gaps": {"k_mesh": "4×4×4, shifted off Γ", "spin": "It was run without spin.", "outcome": "Each dopant gives 1 free hole to the host's valence band, or 5.3×10²⁰ cm⁻³.", "undoped_gap_eV": 1.483, "gap_change_eV": -0.024, "conduction_edge": {"shift_eV": 0.056, "weight_kept_percent": 98, "on_the_dopant_percent": 0.6}, "valence_edge": {"shift_eV": 0.08, "weight_kept_percent": 95, "on_the_dopant_percent": 2.2}, "free_holes": {"with_the_dopant": {"fermi_level_below_the_valence_edge_eV": 0.3, "fermi_level_below_the_conduction_edge_eV": 1.76, "absorption_edge's_rise_eV": 0.546, "optical_mass_in_electron_masses": 0.591, "unscreened_plasma_energy_eV": 1.11}, "undoped_in_a_uniform_background": {"gap_change_eV": 0.018, "fermi_level_below_the_valence_edge_eV": 0.324, "absorption_edge's_rise_eV": 0.612, "optical_mass_in_electron_masses": 0.58, "unscreened_plasma_energy_eV": 1.12}, "undoped_with_rigid_bands": {"fermi_level_below_the_valence_edge_eV": 0.325, "absorption_edge's_rise_eV": 0.595, "optical_mass_in_electron_masses": 0.578, "optical_mass_by_axis": {"across c": 1.32, "along c": 0.272}, "unscreened_plasma_energy_eV": 1.13, "states_at_the_fermi_level_per_eV_cm3": 2.8e+21}}, "band_at_the_fermi_surface": {"slope_over_the_undoped_band's": 0.98, "at_each_pair_of_k_points": [0.97, 0.96, 0.98, 0.99], "with_only_the_seven_nearest_put_down_to_the_array": 0.96, "with_the_array's_own_slowing": 0.85, "weight_kept_percent": 84, "on_the_dopant_percent": 4.0, "mostly_in_its_shell": "p", "on_the_replaced_atom_when_undoped_percent": 0.9}, "scattering_potential_for_holes_eV_ang3": 130.0}, "LAK, a meta-GGA made for gaps and bonding": {"k_mesh": "4×4×4, shifted off Γ", "spin": "It was run without spin.", "outcome": "Each dopant gives 1 free hole to the host's valence band, or 5.3×10²⁰ cm⁻³.", "undoped_gap_eV": 1.15, "gap_change_eV": -0.024, "conduction_edge": {"shift_eV": 0.055, "weight_kept_percent": 98, "on_the_dopant_percent": 0.7}, "valence_edge": {"shift_eV": 0.079, "weight_kept_percent": 95, "on_the_dopant_percent": 2.1}, "free_holes": {"with_the_dopant": {"fermi_level_below_the_valence_edge_eV": 0.287, "fermi_level_below_the_conduction_edge_eV": 1.413, "absorption_edge's_rise_eV": 0.534, "optical_mass_in_electron_masses": 0.572, "unscreened_plasma_energy_eV": 1.13}, "undoped_in_a_uniform_background": {"gap_change_eV": 0.011, "fermi_level_below_the_valence_edge_eV": 0.309, "absorption_edge's_rise_eV": 0.592, "optical_mass_in_electron_masses": 0.561, "unscreened_plasma_energy_eV": 1.14}, "undoped_with_rigid_bands": {"fermi_level_below_the_valence_edge_eV": 0.31, "absorption_edge's_rise_eV": 0.581, "optical_mass_in_electron_masses": 0.559, "optical_mass_by_axis": {"across c": 1.41, "along c": 0.254}, "unscreened_plasma_energy_eV": 1.14, "states_at_the_fermi_level_per_eV_cm3": 2.9e+21}}, "band_at_the_fermi_surface": {"slope_over_the_undoped_band's": 0.98, "at_each_pair_of_k_points": [0.96, 0.96, 0.97, 1.0], "with_only_the_seven_nearest_put_down_to_the_array": 0.96, "with_the_array's_own_slowing": 0.83, "weight_kept_percent": 84, "on_the_dopant_percent": 4.0, "mostly_in_its_shell": "p", "on_the_replaced_atom_when_undoped_percent": 0.9}, "scattering_potential_for_holes_eV_ang3": 130.0}, "agreement": "The methods agree on the number of free carriers. At the undoped lattice the gap narrows in HSE06, r²SCAN, TASK and LAK. Against the rigid bands', the optical mass changes by no more than 8% in HSE06, r²SCAN, TASK and LAK."}, "run_times": ["PBEsol relaxation of a doped cell in VASP, 12 runs (64 atoms): 318 to 672 s each on 8 vCPUs (AMD EPYC, Intel Xeon).", "r²SCAN+rVV10 relaxation of a doped cell in VASP, 3 runs (64 atoms): 1,181 to 5,403 s each on 32 vCPUs (AMD EPYC, Intel Xeon).", "r²SCAN bands of the doped cell in VASP (64 atoms): 1,297 s on 32 vCPUs (AMD EPYC).", "r²SCAN+rVV10 stress of the doped cell in VASP (64 atoms): 1,738 s on 32 vCPUs (AMD EPYC).", "r²SCAN+rVV10 stress of the undoped cell in VASP (64 atoms): 1,650 s on 32 vCPUs (AMD EPYC).", "r²SCAN bands of the undoped cell in VASP (64 atoms): 1,518 s on 32 vCPUs (AMD EPYC).", "r²SCAN bands of the undoped cell with carriers in a uniform background in VASP (64 atoms): 1,380 s on 32 vCPUs (Intel Xeon).", "TASK bands of the doped cell in VASP (64 atoms): 1,292 s on 32 vCPUs (AMD EPYC).", "TASK bands of the undoped cell in VASP (64 atoms): 1,392 s on 32 vCPUs (AMD EPYC).", "TASK bands of the undoped cell with carriers in a uniform background in VASP (64 atoms): 1,741 s on 32 vCPUs (Intel Xeon).", "LAK bands of the doped cell in VASP (64 atoms): 1,210 s on 32 vCPUs (AMD EPYC).", "LAK bands of the undoped cell in VASP (64 atoms): 859 s on 32 vCPUs (AMD EPYC).", "LAK bands of the undoped cell with carriers in a uniform background in VASP (64 atoms): 1,594 s on 32 vCPUs (AMD EPYC).", "HSE06 bands of the doped cell in VASP (64 atoms): 10,756 s on 32 vCPUs (Intel Xeon).", "HSE06 bands of the undoped cell in VASP (64 atoms): 11,531 s on 32 vCPUs (AMD EPYC).", "HSE06 bands of the undoped cell with carriers in a uniform background in VASP (64 atoms): 10,485 s on 32 vCPUs (Intel Xeon)."]}